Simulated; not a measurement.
{"guest": "O", "face": "CoSi(100)", "about": "O on the face and between the atoms under it. That bears on whether it gathers at the face of a growing film of CoSi, or is buried in it. The face was cut from the crystal with a = 4.42 Å, with Co and Si outermost. In r²SCAN+rVV10 a thinner clean slab has a lower magnetic state, which isn't used.", "coverage": "8 O atoms in the cell, or 10.3 on each nm². One goes under the face while the others stay on their sites.", "method": "Plane-wave PAW DFT in VASP 6.6.1, with its usual datasets at 450 eV. rev-vdW-DF2 made the structures, from the proposals of the learned potential PET-MAD. RPBE, BEEF-vdW and r²SCAN+rVV10 are single points on those, with all lengths scaled to each one's own lattice. The face is an ideal one, in a small cell with no other defect, and energies are electronic unless they say otherwise. The slab is Co40Si40, 9.7 Å thick with its lowest 24 atoms held, in a cell of 0.78 nm² by 23.3 Å. Its k-mesh is 3×3 for structures and 4×4 shifted for energies, which are extrapolated from a Gaussian smearing of 0.2 eV, and have a dipole correction. The slab's runs have no spin, and each state was tested for a magnet from one start in rev-vdW-DF2. Against rev-vdW-DF2's, lengths are +0.9% in RPBE, +0.3% in BEEF-vdW, -0.9% in r²SCAN+rVV10. A depth is measured from the surface that a ball of radius 4 Å traces as it rolls over the film's nuclei. An atom is on the face where that is negative, shallow down to 2.15 Å, and deep from there to 4.3 Å.", "search": "PET-MAD relaxed 64 layers on the lone atom's sites, and DFT 3 of them. The layer is the lowest whose atoms all stay apart and on the face. The atom that goes under is PET-MAD's most weakly bound, among those whose removal moves no other by over 0.9 Å, if there are any. PET-MAD relaxed 480 starts of that atom, on the face and under it, and found 117 minima that leave the other atoms on their sites. DFT relaxed the lowest few of each zone. A zone's state is the lowest that ended there. Any structure in which whole planes of the film had slid was set aside, even if lower, since these values are for the unfaulted film. PET-MAD then tried 96 bands between near minima, and 48 pushes of the atom. A top is the highest saddle that DFT converged on the lowest route that was found between two states, and was followed down on both sides. A route may begin at any site on the face whose depth is less than −0.8 Å, since moves along the face are taken to be easier. A lower state or route may exist, and a hop this near the face needn't have the bulk's barrier. Last, as a test, each buried state with a film atom over 0.6 Å off its clean site was shaken at random, by about 0.08 Å an atom, and relaxed again. One such shake can miss an unstable state.", "known_errors": ["Our check against measurements, mostly quoted ones, had only lone atoms in pure metals, with no halogen and only two on a lattice site. It added the interstitials' zero-point energies. For the deepest H's energy against the enthalpy of solution in the bulk, in 14 cases (H), rev-vdW-DF2 was off by a mean 0.11 eV (24% of their mean size), and by 21% in the changes between them, which met our mark. The first figure is 42% in RPBE, 52% in BEEF-vdW and 23% in r²SCAN+rVV10. For the face's state against the deepest, beside the enthalpy of segregation, in 15 cases (C, S, Si and H), rev-vdW-DF2 was off by a mean 0.29 eV (23% of their mean size), and by 56% in the changes between them, which missed our mark. The first figure is 25% in RPBE, 25% in BEEF-vdW and 30% in r²SCAN+rVV10. Those on a lattice site were off by 0.70 eV (50%) and 0.75 eV (79%), against measurements that we had marked beforehand as weak.", "For the barriers against measured ones, most of which are of diffusion in the bulk and were set beside the inner hop's, in 15 cases (C, H, N and O), rev-vdW-DF2 was off by a mean 0.24 eV (18% of their mean size), and by 34% in the changes between them, which missed our mark. The first figure is 17% in RPBE, 19% in BEEF-vdW and 19% in r²SCAN+rVV10.", "In random samples, the differences between a case's states and tops moved by a mean 0.01 eV (1% of their mean size) and at most 0.10 eV, in 174 cases, with two more k-points each way in rev-vdW-DF2. Lone atoms' formation energies then moved by a mean 0.01 eV (1% of their mean size) and at most 0.14 eV, in 171 cases. The Bader charges' grid wasn't tested.", "Our DFT code, a second code with its own datasets, differed on the energies between states and tops by a mean 0.02 eV (1% of their mean size) and at most 0.14 eV, in 122 cases, and in r²SCAN+rVV10 by a mean 0.02 eV (1% of their mean size) and at most 0.15 eV, in 122 cases. It didn't repeat the formation energies.", "On lattice sites, a larger slab moved those differences in rev-vdW-DF2 by a mean 0.11 eV (13% of their mean size) and at most 0.53 eV, in 18 cases, and the formation energies by a mean 0.09 eV (5% of their mean size) and at most 0.59 eV, in 20 cases.", "Between the atoms, a larger slab moved those differences in rev-vdW-DF2 by a mean 0.08 eV (4% of their mean size) and at most 0.37 eV, in 9 cases, and the formation energies by a mean 0.05 eV (4% of their mean size) and at most 0.20 eV, in 9 cases.", "With three times the starts, on the same potential, 1 of 119 states and 1 of 15 tops were new or over 0.05 eV lower."], "states": {"on the face": {"mean_formation_energy_eV": {"from": "H2O less H2, in the gas", "rev-vdW-DF2": -0.23, "RPBE": 0.17, "BEEF-vdW": -0.09, "r²SCAN+rVV10": -0.28, "range": "0.45 eV, 234% of their mean size", "signs": "differ"}, "in_rev-vdW-DF2": {"depth_Å": -0.53, "height_over_the_clean_face's_outermost_atoms_Å": 0.24, "nearest_neighbours_Å": {"Si": [1.71, 1.73], "Co": [1.91]}, "nearest_other_guest_Å": 2.5, "bader_charge_e": -1.47, "largest_move_of_a_film_atom_Å": 0.8, "strain_energy_of_the_film_without_its_guests_on_the_structures_mesh_eV": 3.05, "wavenumbers_cm-1": "323 580 724", "it_and_its_neighbours_Å": "O 0.00 0.00 0.24; Si 0.24 1.63 -0.21; Si -1.42 -0.87 0.69; Co 1.39 -0.80 -0.79; O 4.01 -2.51 0.91; O -2.11 0.19 1.70; O -0.54 -2.28 1.10; O 3.99 1.97 0.88; O -0.63 2.44 1.12; O 2.32 4.13 0.90; O 2.44 -0.26 0.83"}}, "shallow": {"energy_over_that_on_the_face_eV": {"rev-vdW-DF2": 1.22, "RPBE": 1.19, "BEEF-vdW": 1.26, "r²SCAN+rVV10": 1.3, "range": "0.11 eV, 9% of their mean size", "signs": "agree"}, "in_rev-vdW-DF2": {"depth_Å": 0.21, "height_over_the_clean_face's_outermost_atoms_Å": -0.4, "nearest_neighbours_Å": {"Si": [1.74, 1.78], "Co": [1.93, 2.01]}, "nearest_other_guest_Å": 2.33, "bader_charge_e": -1.46, "largest_move_of_a_film_atom_Å": 1.04, "strain_energy_of_the_film_without_its_guests_on_the_structures_mesh_eV": 3.75, "wavenumbers_cm-1": "416 524 682", "it_and_its_neighbours_Å": "O 0.00 0.00 -0.40; Si 0.37 -1.63 0.08; Si -1.35 0.23 0.74; Co 1.62 0.95 -0.83; Co -0.80 -0.20 -2.23; O 4.14 -1.02 0.88; O -1.34 1.55 1.64; O -0.58 -1.17 1.52; O 4.29 3.46 0.97; O -0.18 3.69 0.97; O 2.57 -3.21 0.93; O 2.58 1.23 0.95"}}, "deep": {"energy_over_that_on_the_face_eV": {"rev-vdW-DF2": 2.74, "RPBE": 2.79, "BEEF-vdW": 2.87, "r²SCAN+rVV10": 3.1, "range": "0.36 eV, 13% of their mean size", "signs": "agree"}, "in_rev-vdW-DF2": {"depth_Å": 2.54, "height_over_the_clean_face's_outermost_atoms_Å": -2.91, "nearest_neighbours_Å": {"Si": [1.73, 1.74], "Co": [1.86, 1.92]}, "nearest_other_guest_Å": 4.32, "bader_charge_e": -1.51, "largest_move_of_a_film_atom_Å": 0.44, "strain_energy_of_the_film_without_its_guests_on_the_structures_mesh_eV": 3.9, "wavenumbers_cm-1": "497 602 619", "it_and_its_neighbours_Å": "O 0.00 0.00 -2.91; Si -0.41 1.68 -2.85; Si 1.21 -0.70 -1.88; Co -1.61 -0.94 -3.03; Co 0.93 0.12 -4.59; O 2.30 0.76 1.16; O -3.76 2.90 1.05; O -2.07 0.73 1.05; O 2.31 -3.73 0.99; O -2.22 -3.48 1.03; O 0.62 -1.55 1.07; O 0.59 2.92 1.03"}}}, "barriers": {"rates": "By transition-state theory for one atom, at kT/h over the highest in free energy of the top and the two states, with no tunnelling or count of equivalent paths. Only that atom vibrates, harmonically and as in rev-vdW-DF2, with modes under 50 cm⁻¹ raised to that. At a top it has the two modes across its own motion.", "°C": [200, 300, 400], "from the face to the shallow state": {"route": "PET-MAD's route has 2 saddles, of which DFT tried the highest 2. DFT tried the tops of 2 routes.", "inward": {"barrier_eV": {"rev-vdW-DF2": 1.47, "RPBE": 1.46, "BEEF-vdW": 1.53, "r²SCAN+rVV10": 1.65, "range": "0.19 eV, 12% of their mean size"}, "rev-vdW-DF2_zero_point_change_to_the_top_eV": -0.04, "rev-vdW-DF2_prefactor_at_300_°C_per_s": "9.9e+12", "log10_rate_constant_per_s": {"rev-vdW-DF2": [-2.2, 0.5, 2.4], "RPBE": [-2.2, 0.5, 2.4], "BEEF-vdW": [-2.9, -0.1, 1.9], "r²SCAN+rVV10": [-4.2, -1.1, 1.0], "range": [2.0, 1.6, 1.4]}}, "outward": {"barrier_eV": {"rev-vdW-DF2": 0.25, "RPBE": 0.27, "BEEF-vdW": 0.27, "r²SCAN+rVV10": 0.35, "range": "0.10 eV, 35% of their mean size"}, "rev-vdW-DF2_zero_point_change_to_the_top_eV": -0.04, "rev-vdW-DF2_prefactor_at_300_°C_per_s": "1.1e+13", "log10_rate_constant_per_s": {"rev-vdW-DF2": [10.8, 11.2, 11.5], "RPBE": [10.6, 11.1, 11.4], "BEEF-vdW": [10.6, 11.1, 11.4], "r²SCAN+rVV10": [9.7, 10.4, 10.8], "range": [1.1, 0.8, 0.7]}}, "top_in_rev-vdW-DF2": {"depth_Å": -0.71, "height_over_the_clean_face's_outermost_atoms_Å": 0.52, "nearest_neighbours_Å": {"Si": [1.78, 1.83, 2.22], "Co": [2.02]}, "nearest_other_guest_Å": 2.36, "bader_charge_e": -1.48, "largest_move_of_a_film_atom_Å": 1.33, "strain_energy_of_the_film_without_its_guests_on_the_structures_mesh_eV": 3.93, "wavenumbers_cm-1": "326 579", "it_and_its_neighbours_Å": "O 0.00 0.00 0.52; Si -1.70 -0.34 0.95; Si 0.27 -1.81 0.43; Co 1.50 -0.18 -0.82; Si 0.31 2.00 -0.40; O 3.93 -2.01 0.95; O -2.14 0.94 1.80; O -1.05 -1.79 1.65; O 4.05 2.53 0.84; O -0.46 2.87 1.00; O 2.31 -4.20 0.77; O 2.55 0.32 0.89"}, "minima_on_its_two_sides_in_rev-vdW-DF2": {"outer": {"is": "on the face", "depth_Å": -0.53, "eV_against_the_top_on_the_structures_mesh": -1.43}, "inner": {"is": "with a further guest on another site", "depth_Å": -0.72, "eV_against_the_top_on_the_structures_mesh": -0.05}}}, "from the shallow state to the deep state": {"route": "PET-MAD's route has 12 saddles, of which DFT tried the highest 2. DFT tried the tops of 3 routes.", "inward": {"no_single_barrier_or_rate": "On PET-MAD the route passes a minimum 1.5 eV under this state, at a depth of -0.7 Å, from which it has to climb 4.2 eV. If it is that deep, it would hold the atom, and the top's height wouldn't give the time that this way takes.", "top_over_this_state_eV": {"rev-vdW-DF2": 2.34, "RPBE": 2.43, "BEEF-vdW": 2.47, "r²SCAN+rVV10": 2.73, "range": "0.39 eV, 16% of their mean size"}}, "outward": {"no_single_barrier_or_rate": "On PET-MAD the route passes a minimum 3.0 eV under this state, at a depth of -0.7 Å, from which it has to climb 1.5 eV. If it is that deep, it would hold the atom, and the top's height wouldn't give the time that this way takes.", "top_over_this_state_eV": {"rev-vdW-DF2": 0.83, "RPBE": 0.83, "BEEF-vdW": 0.85, "r²SCAN+rVV10": 0.94, "range": "0.11 eV, 13% of their mean size"}}, "top_in_rev-vdW-DF2": {"depth_Å": 2.64, "height_over_the_clean_face's_outermost_atoms_Å": -2.88, "nearest_neighbours_Å": {"Si": [1.68, 1.99], "Co": [1.83, 1.98]}, "nearest_other_guest_Å": 4.36, "bader_charge_e": -1.5, "largest_move_of_a_film_atom_Å": 0.63, "strain_energy_of_the_film_without_its_guests_on_the_structures_mesh_eV": 4.36, "wavenumbers_cm-1": "470 760", "it_and_its_neighbours_Å": "O 0.00 0.00 -2.88; Si -1.63 0.36 -3.08; Co 1.29 0.35 -1.62; Co 0.08 -1.11 -4.51; Si 0.22 -1.84 -2.13; O 1.50 -0.49 1.27; O 4.37 1.79 1.11; O -2.79 -0.44 1.06; O 1.54 4.03 1.00; O -2.93 4.22 1.01; O -0.24 -2.75 0.99; O -0.16 1.79 1.10"}, "minima_on_its_two_sides_in_rev-vdW-DF2": {"outer": {"is": "deep", "depth_Å": 3.09, "eV_against_the_top_on_the_structures_mesh": -0.6}, "inner": {"is": "deep", "depth_Å": 2.54, "eV_against_the_top_on_the_structures_mesh": -0.83}}}}, "doubts": ["Some of these results are doubtful; see the notes after them."], "notes_on_the_results": {"doubts": ["The clean slab may be a magnet, as its test with spin gave no usable energy.", "The state on the face isn't the lowest that was found. A structure with one of the film's atoms moved by over 1.5 Å lies 0.73 eV lower, in rev-vdW-DF2 on the structures' mesh, and such structures weren't sought for themselves."]}, "run_times": ["rev-vdW-DF2 single points on a crystal at several volumes in VASP (8 atoms): 525 s on 16 vCPUs (AMD EPYC).", "RPBE single points on a crystal at several volumes in VASP (8 atoms): 93 s on 16 vCPUs (AMD EPYC).", "BEEF-vdW single points on a crystal at several volumes in VASP (8 atoms): 598 s on 16 vCPUs (AMD EPYC).", "r²SCAN+rVV10 single points on a crystal at several volumes in VASP (8 atoms): 354 s on 16 vCPUs (AMD EPYC).", "a search with the learned potential PET-MAD, 12 runs (80 to 88 atoms): 25 to 8,726 s each on 16 vCPUs (AMD EPYC, Intel Xeon).", "rev-vdW-DF2 relaxation of a slab in VASP, with the learned potential PET-MAD choosing the steps, 20 runs (80 to 88 atoms): 699 to 2,611 s each on 16 vCPUs (AMD EPYC, Intel Xeon).", "rev-vdW-DF2 single point on a slab in VASP, with Bader's charges by critic2, 11 runs (80 to 88 atoms): 790 to 1,267 s each on 16 vCPUs (AMD EPYC, Intel Xeon).", "RPBE, BEEF-vdW and r²SCAN+rVV10 single points on a slab in VASP, 9 runs (80 to 88 atoms): 2,099 to 6,870 s each on 16 vCPUs (AMD EPYC, Intel Xeon).", "rev-vdW-DF2 test for spin in VASP (80 atoms): 7,568 s on 16 vCPUs (AMD EPYC).", "rev-vdW-DF2 test for spin, force constants of a guest, and single point without it in VASP, 8 runs (88 atoms): 1,780 to 5,110 s each on 16 vCPUs (AMD EPYC, Intel Xeon).", "rev-vdW-DF2 search for a saddle in VASP, with the learned potential PET-MAD choosing the steps, 10 runs (88 atoms): 1,443 to 4,331 s each on 16 vCPUs (AMD EPYC, Intel Xeon).", "rev-vdW-DF2 relaxations from a saddle's two sides in VASP, with the learned potential PET-MAD choosing the steps, 4 runs (88 atoms): 3,153 to 4,527 s each on 16 vCPUs (AMD EPYC, Intel Xeon).", "rev-vdW-DF2 relaxation of a molecule, and its single points in four functionals, in VASP, 2 runs (2 to 3 atoms): 132 to 209 s each on 16 vCPUs (AMD EPYC)."]}